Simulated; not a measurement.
{"formula": "MnInCr4S8", "space_group": "F-43m", "property": "electric field gradients and quadrupole couplings", "method": {"name": "r²SCAN", "program": "dft", "known_error": "In our tests on 74 crystals, none a known magnet or with a U, 83 quadrupole couplings lay typically 10% from the measured ones, but small ones can be far off, and in four salts with nearly degenerate d orbitals Fe's Mössbauer splittings were mostly 1.6 to 3 times too large."}, "notes": ["The gradients are for atoms at rest. Vzz is the tensor's principal value of largest size. A coupling is the size of eQVzz/h, for the isotope's tabulated quadrupole moment Q (Stone, IAEA, INDC(NDS)-0833, 2021). A site's number counts its element's sites in the structure's order.", "Spin–orbit coupling is left out, which can move the gradients at and beside In. In our tests it moved some heavy elements' by next to nothing, and Bi's in Bi₂Se₃ by over half.", "The gradients are those of the magnetic state, whose order, uneven filling of the orbitals or slight distortion can give a site a gradient or an asymmetry that the structure's symmetry forbids. Where it makes a site's atoms differ, the largest is given. An NQR line leaves out the hyperfine field of that order, which would split it.", "The remaining notes are on the crystal's structure and ground state.", "Without a U, r²SCAN can turn an insulating sulfide or selenide with moments into a metal, as r²SCAN did GaV₄S₈ in our tests, though most such metals had no gap in HSE06 either.", "r²SCAN can give a metal moments that are too large, or that the real one lacks, and can choose the wrong order."], "caution": "Some of these results are doubtful; see the notes after them.", "values": {"sites": {"Mn": {"Vzz_1e21_V_per_m2": 0.0}, "In": {"Vzz_1e21_V_per_m2": 0.0}, "Cr": {"Vzz_1e21_V_per_m2": -0.87, "asymmetry": 0.0, "isotope": "53Cr", "quadrupole_coupling_size_MHz": 3.16, "highest_NQR_line_MHz": 1.58}, "S1": {"Vzz_1e21_V_per_m2": 6.44, "asymmetry": 0.0, "Vzz_axis": "along ⟨111⟩ (towards a neighbouring In)", "isotope": "33S", "quadrupole_coupling_size_MHz": 10.8, "highest_NQR_line_MHz": 5.4}, "S2": {"Vzz_1e21_V_per_m2": 0.94, "asymmetry": 0.0, "Vzz_axis": "along ⟨111⟩ (towards a neighbouring Mn)", "isotope": "33S", "quadrupole_coupling_size_MHz": 1.57, "highest_NQR_line_MHz": 0.787}}}, "structure": {"cell": {"a": 10.21}, "sites": [["Mn", "4a", 0, 0, 0], ["In", "4c", 0.25, 0.25, 0.25], ["Cr", "16e", 0.6283, 0.6283, 0.6283], ["S", "16e", 0.3897, 0.3897, 0.3897], ["S", "16e", 0.8645, 0.8645, 0.8645]], "relaxed_in": "r²SCAN", "starting_structure": "a guess, made by putting other elements into another crystal's structure, and relaxing or resizing it with learned potentials"}, "ground_state": {"method": "r²SCAN", "program": "dft", "energy_above_hull_meV_per_atom": 11, "magnetic_order": "ferrimagnetic"}, "notes_on_the_results": {"notes": ["By Löwdin's projections, S1's p orbital along the axis of Vzz holds 1.45 electrons, and the two across it 1.63 each on average; S2's p orbital along the axis of Vzz holds 1.61 electrons, and the two across it 1.62 each on average. These counts move charge from anions to cations, so they compare only between sites with like neighbours, and to about 0.03 electron. In our tests an imbalance of under 0.2 electron followed the gradient poorly.", "At Cr, a coarser mesh of k-points may change the gradient by up to a quarter, or by 0.04 × 10²¹ V/m² where it is small.", "The remaining notes are on the crystal's structure and ground state.", "The ground state's Fermi level lies about 0.8 eV above a gap of about 0.7 eV, with 1 electron between them for every 14 atoms."]}, "run_times": {"this_property": ["r²SCAN single point with electric field gradients (14 atoms, 9×9×9 k-mesh, spin-polarised): 31 s on 16 vCPUs (AMD EPYC).", "r²SCAN single point with electric field gradients (14 atoms, 7×7×7 k-mesh, spin-polarised): 2.8 min on 4 vCPUs (Intel Xeon).", "r²SCAN single point (14 atoms, 7×7×7 k-mesh, spin-polarised): 76 s on 4 vCPUs (AMD EPYC).", "Together these used 24 vCPU-minutes."]}}